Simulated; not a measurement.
{"formula": "BaCaNiF7", "space_group": "P2_1/c", "property": "electric field gradients and quadrupole couplings", "method": {"name": "r²SCAN+U (U = 2.4 eV on Ni)", "program": "our DFT code", "known_error": "In our tests on 74 crystals, none a known magnet or with a U, 83 quadrupole couplings lay typically 10% from the measured ones, but small ones can be far off, and in four salts with nearly degenerate d orbitals Fe's Mössbauer splittings were mostly 1.6 to 3 times too large."}, "notes": ["The gradients are for atoms at rest. Vzz is the tensor's principal value of largest size. A coupling is the size of eQVzz/h, for the isotope's tabulated quadrupole moment Q (Stone, IAEA, INDC(NDS)-0833, 2021). A site's number counts its element's sites in the structure's order.", "The gradient at Ni is less sure than the known error says. In our repeats of gradients over 0.3 × 10²¹ V/m² that passed our other checks, our DFT code's and VASP's sizes differed by over a quarter at 17 of 48 sites of Ni and 12 of 44 of Ir, against 4% of all others.", "The gradients are those of the magnetic state, whose order, uneven filling of the orbitals or slight distortion can give a site a gradient or an asymmetry that the structure's symmetry forbids. Where it makes a site's atoms differ, the largest is given. An NQR line leaves out the hyperfine field of that order, which would split it.", "The remaining notes are on the crystal's structure and ground state.", "In our tests on five chlorides and bromides, the gap in r²SCAN with a U was up to 1.5 eV too narrow. We have tested no fluoride, whose gap may be several eV too narrow.", "r²SCAN+U can choose the wrong magnetic order, or give one to a crystal that really has none."], "caution": "Some of these results are doubtful; see the notes after them.", "values": {"sites": {"Ba": {"Vzz_1e21_V_per_m2": 8.64, "asymmetry": 0.48, "Vzz_axis": "at 90° to its shortest bond (to F)", "isotope": "137Ba", "quadrupole_coupling_size_MHz": 49.3, "highest_NQR_line_MHz": 25.6}, "Ca": {"Vzz_1e21_V_per_m2": 2.97, "asymmetry": 0.25, "isotope": "43Ca", "quadrupole_coupling_size_MHz": 2.93, "highest_NQR_line_MHz": 0.623}, "Ni": {"Vzz_1e21_V_per_m2": 10.7, "asymmetry": 0.92, "isotope": "61Ni", "quadrupole_coupling_size_MHz": 41.9, "highest_NQR_line_MHz": 23.7}, "F1": {"Vzz_1e21_V_per_m2": 8.01, "asymmetry": 0.11}, "F2": {"Vzz_1e21_V_per_m2": -2.1, "asymmetry": 0.41}, "F3": {"Vzz_1e21_V_per_m2": 12.9, "asymmetry": 0.11}, "F4": {"Vzz_1e21_V_per_m2": 16.7, "asymmetry": 0.03}, "F5": {"Vzz_1e21_V_per_m2": 18.1, "asymmetry": 0.1}, "F6": {"Vzz_1e21_V_per_m2": 6.83, "asymmetry": 0.13}, "F7": {"Vzz_1e21_V_per_m2": 11.7, "asymmetry": 0.06}}}, "structure": {"cell": {"a": 5.556, "b": 10.859, "c": 9.206, "beta": 93.34}, "sites": [["Ba", "4e", 0.2237, 0.1565, 0.475], ["Ca", "4e", 0.2312, 0.575, 0.3677], ["Ni", "4e", 0.3064, 0.6584, 0.7017], ["F", "4e", 0.0256, 0.7429, 0.7839], ["F", "4e", 0.1247, 0.5227, 0.1433], ["F", "4e", 0.132, 0.5304, 0.613], ["F", "4e", 0.2347, 0.7448, 0.5407], ["F", "4e", 0.3878, 0.5639, 0.855], ["F", "4e", 0.4188, 0.1044, 0.9118], ["F", "4e", 0.5027, 0.7138, 0.2788]], "relaxed_in": "r²SCAN+U (U = 2.4 eV on Ni)", "starting_structure": "a calculated one from the Alexandria database"}, "ground_state": {"method": "r²SCAN+U", "program": "our DFT code", "energy_above_hull_meV_per_atom": 40, "magnetic_order": "antiferromagnetic", "kind_of_order_is_decided_in_this_method": false}, "notes_on_the_results": {"notes": ["Where the asymmetry is near 1, Vzz's sign and axis say little.", "The remaining notes are on the crystal's structure and ground state.", "The magnetic order is undecided, since the lowest states are too close to rank with confidence.", "The electrons with a U may settle in several states, and this is the lowest that a search found in this cell."]}, "run_times": {"this_property": ["Our DFT code, r²SCAN+U single point with electric field gradients (40 atoms, 72 k-points, spin-polarised): 2.6 min on 16 vCPUs (AMD EPYC)."]}}